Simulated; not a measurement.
{"formula": "Na2Tl2OBr2", "space_group": "I4/mmm", "property": "refractive index and optical absorption", "method": {"name": "r²SCAN+rVV10 by independent particles, moved to HSE06's gap, without excitons, local fields, phonons or spin–orbit coupling", "program": "dft", "known_error": "In our tests on 54 crystals with direct gaps over 1.2 eV, it missed the refractive index measured below the gap by 3% on average, while Abbe numbers were about a quarter too high, and absorption near the edge was often only half the measured."}, "notes": ["Local fields would lower the index and the absorption most for light polarised perpendicular to its layers. In our tests on four layered semiconductors, that index less the one within the layers was 0.2 to 0.6 too high, so a large birefringence may be half the real one, and a small one many times too small or of the wrong sign.", "The onsets share the error of HSE06's gap. In our tests on ten halides of Tl or Pb, HSE06 without spin–orbit coupling missed the measured gap by 0.3 eV on average, either way.", "In our tests on five halides of Tl or Pb, HSE06's gap with the coupling was 0.4 to 1.0 eV narrower than the measured one.", "Coordinates of k are in the reciprocal axes of the conventional cell.", "The remaining notes are on the crystal's structure and ground state.", "The gap in r²SCAN+rVV10 is typically 20 to 30% too narrow, by our tests.", "With spin–orbit coupling a gap in r²SCAN+rVV10 is usually too narrow, so it needn't be nearer the real one than the gap without."], "caution": "Some of these results are doubtful; see the notes after them.", "values": {"refractive_index_at_long_wavelengths": 2.08, "electronic_permittivity": 4.31, "refractive_index_at_589_nm": 2.19, "refractive_index_at_589_nm_by_polarisation": {"across c": 2.15, "along c": 2.27}, "birefringence_at_long_wavelengths": 0.08, "birefringence_at_589_nm": 0.118, "abbe_number": 12, "onset_of_direct_absorption_at_1_per_μm_eV": 3.21, "onset_above_band_gap_eV": 0.06, "onset_of_direct_absorption_at_10_per_μm_eV": 3.73, "direct_absorption_at_589_nm_per_μm": 0, "efficiency_of_an_ideal_solar_cell_0.5_μm_thick_by_direct_absorption_percent": 2.7}, "structure": {"cell": {"a": 4.696, "c": 16.503}, "sites": [["Na", "4c", 0, 0.5, 0], ["Tl", "4e", 0, 0, 0.1466], ["O", "2a", 0, 0, 0], ["Br", "4e", 0, 0, 0.3823]], "relaxed_in": "r²SCAN+rVV10", "starting_structure": "a calculated one, made by putting other elements into a structure from the Materials Project or the Crystallography Open Database and relaxing it with the learned potential PET-OMat"}, "ground_state": {"method": "r²SCAN+rVV10", "program": "dft", "energy_above_hull_meV_per_atom": 85, "magnetic_order": "none"}, "notes_on_the_results": {"notes": ["Every transition is moved up by 0.46 eV, which makes the least direct gap 3.21 eV, as in HSE06. The band gap in HSE06 is 3.15 eV, and without phonons nothing is absorbed between the two.", "The transition across r²SCAN+rVV10's least direct gap, at the zone-boundary point k = (0.5, 0, 0.5), is allowed: its Kane energy 2|p|²/m is 1.26 eV, as a mean over polarisations (1.2 across c and 1.5 along c).", "Up to 10 eV, the mean ε₂, smoothed by 0.1 eV, has peaks of 8.1 at 5.7 eV and 3.1 at 8.7 eV.", "Sunlight (AM1.5G) offers 1.2 mA/cm² above the band gap of 3.15 eV, of which a film 500 nm thick on a mirror, with no reflection at its front, absorbs 1.0 by direct transitions. With only the radiative loss of a perfect absorber with that gap, a film's efficiency would be 2.7%.", "Spin–orbit coupling, which is left out, narrows the least direct gap by 0.20 eV, and may move the onsets by as much."]}, "run_times": {"this_property": ["HSE06 single point with band energies (7 atoms, 75 k-points, bands at 5 k-points): 19 s on 16 vCPUs (Intel Xeon).", "r²SCAN+rVV10 single point with independent-particle optics (7 atoms, 100 k-points, 50-point k-mesh for the optics, 66 bands, k·p interpolation between the k-points): 70 s on 4 vCPUs (Intel Xeon).", "r²SCAN+rVV10 single point with independent-particle optics (7 atoms, 100 k-points, 1 k-point for the optics, 15 empty bands): 25 s on 4 vCPUs (Intel Xeon).", "Together these used 11 vCPU-minutes."]}}